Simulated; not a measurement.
{"formula": "GaAlSb2", "space_group": "P-4m2", "property": "a dopant's or impurity's charge states, levels and formation energy", "of": {"defect": "interstitial Ag"}, "series": ["Guests between the atoms in GaAlSb2 (P-4m2)", "Ag between the atoms in different crystals"], "results": {"r²SCAN+rVV10": {"method": {"name": "r²SCAN+rVV10 supercell at one k-point, searched from several starting structures in PBEsol, corrected for its size, and set against HSE06's band edges, with the energies of the states that are stable or nearly so from a larger supercell of 96 atoms at four k-points", "program": "VASP 6.6.1 for the supercells and the alignment of the band edges, and our DFT code for the host's permittivities, gap in HSE06 and competing phases, with our own scripts for the search, the relaxations and the size correction", "known_error": "As it's run here, against 10 measured levels of interstitials (all in Si or Ge), this method was 0.08 eV off on average, or 7% of the gap (18% at worst), where guessing mid-gap is 27% off. Any that it didn't find in the gap (2) count as at its edge. That passed our mark. As it's run here, against 33 measured levels of 4d and 5d metals on a site (21 in Si or Ge), this method was 0.18 eV off on average, or 14% of the gap (35% at worst), and mostly too high, where guessing mid-gap is 26% off. Any that it didn't find in the gap (5) count as at its edge. That passed our mark. The tests of the method as it's run here weren't blind: the calculation, and our rules for which values count, were refined after results on those cases had been seen, though nothing was fitted to them. Formation energies were checked only for 8 interstitial 3d metals in Si, and were 0.43 eV (16%) from measured ones on average, and mostly too low.", "formation_energies": "They are VASP's, all lowered by 0.02 eV, which is our DFT code's difference from it on single points at a charge of +1, each with its own elements. That is because VASP's PAW files here are lighter."}, "values": {"host_band_gap_in_HSE06_eV": 1.09, "stable_charges": [1, -1], "transition_levels": [{"charges": "+1/-1", "above_valence_band_eV": 0.92, "below_conduction_band_eV": 0.17}], "formation_energy_with_fermi_level_at_valence_band_top_eV": {"+1": 0.76, "-1": 2.61}, "formation_energy_with_fermi_level_in_mid_gap_eV": 1.31, "growth_for_these_energies": {"favours_the_defect": "most", "chemical_potentials_from_elements_at_0_K_eV": {"Ag": 0.0}, "in_equilibrium_with": ["elemental Ag"]}}, "bader_charges": {"method": "Bader's partition of r²SCAN+rVV10's density in our DFT code, on VASP's structures and spins, in units of e. They are usually much smaller than formal charges.", "by_the_cell's_charge": {"+1": {"guest": 0.02, "nearest_neighbours": [{"element": "Ga", "count": 2, "mean_charge": 0.37, "in_the_perfect_crystal": 0.4}, {"element": "Al", "count": 2, "mean_charge": 1.81, "in_the_perfect_crystal": 1.84}, {"element": "Sb", "count": 6, "mean_charge": -1.05, "in_the_perfect_crystal": -1.12}]}, "−1": {"guest": -0.17, "nearest_neighbours": [{"element": "Ga", "count": 1, "mean_charge": 0.11, "in_the_perfect_crystal": 0.4}, {"element": "Sb", "count": 4, "mean_charge": -1.14, "in_the_perfect_crystal": -1.12}]}}}, "second_code": {"method": "Our DFT code repeated the stable states in r²SCAN+rVV10 as single points on VASP's structures and spins, with its own PAW files and its own energies of the elements. It then searched each for a lower electronic state, with the spin free and the atoms held. The structures, the band edges, any change in a larger supercell and any hydrogen-like estimate are taken from the first calculation, so those aren't checked.", "levels_above_valence_band": {"(+1/−1)": {"VASP_eV": 0.92, "dft_eV": 0.95, "difference_as_percent_of_the_gap": 2.2}}, "formation_energy_from_the_elements_in_mid_gap": {"VASP_eV": 1.33, "dft_eV": 1.31, "difference_as_percent": -1.4}, "search_by_charge": {"+1": "It found no state more than 0.05 eV lower.", "−1": "It found no state more than 0.05 eV lower."}}}, "HSE06": {"method": {"name": "HSE06 supercell at one k-point, with the atoms relaxed from where r²SCAN+rVV10 left them after a search in PBEsol, and corrected for its size, with r²SCAN+rVV10's changes of energy in a larger supercell of 96 atoms at four k-points", "program": "Our DFT code, after the semilocal runs in VASP 6.6.1, with our own scripts for the search, the relaxations and the size correction", "known_error": "As it's run here, against 9 measured levels of interstitials (all in Si or Ge), this method was 0.13 eV off on average, or 12% of the gap (28% at worst), where guessing mid-gap is 26% off. Any that it didn't find in the gap (2) count as at its edge. That missed our pass mark, since it lacked over a fifth of the levels. It gave no value for 1 more. As it's run here, against 33 measured levels of 4d and 5d metals on a site (21 in Si or Ge), this method was 0.12 eV off on average, or 10% of the gap (32% at worst), and mostly too high, where guessing mid-gap is 26% off. Any that it didn't find in the gap (6) count as at its edge. That passed our mark. The tests of the method as it's run here weren't blind: the calculation, and our rules for which values count, were refined after results on those cases had been seen, though nothing was fitted to them."}, "values": {"host_band_gap_eV": 1.09, "stable_charges": [1, -1], "transition_levels": [{"charges": "+1/-1", "above_valence_band_eV": 0.92, "below_conduction_band_eV": 0.17}]}}, "DD-RSH-CAM": {"method": {"name": "DD-RSH-CAM supercell at one k-point, with the atoms relaxed from where r²SCAN+rVV10 left them after a search in PBEsol, and corrected for its size, with r²SCAN+rVV10's changes of energy in a larger supercell of 96 atoms at four k-points", "program": "Our DFT code, after the semilocal runs in VASP 6.6.1, with our own scripts for the search, the relaxations and the size correction", "known_error": "As it's run here, against 9 measured levels of interstitials (all in Si or Ge), this method was 0.23 eV off on average, or 20% of the gap (54% at worst), and mostly too high, where guessing mid-gap is 26% off. Any that it didn't find in the gap (2) count as at its edge. That missed our pass mark, since it lacked over a fifth of the levels. It gave no value for 1 more. As it's run here, against 31 measured levels of 4d and 5d metals on a site (21 in Si or Ge), this method was 0.17 eV off on average, or 13% of the gap (32% at worst), and mostly too high, where guessing mid-gap is 25% off. Any that it didn't find in the gap (6) count as at its edge. That passed our mark. It gave no value for 2 more. The tests of the method as it's run here weren't blind: the calculation, and our rules for which values count, were refined after results on those cases had been seen, though nothing was fitted to them."}, "values": {"host_band_gap_eV": 1.16, "stable_charges": [1, -1], "further_charges_may_be_stable": true, "transition_levels": [{"charges": "+1/-1", "above_valence_band_eV": 0.99, "below_conduction_band_eV": 0.17}]}}}, "agreement": "The functionals r²SCAN+rVV10, HSE06 and DD-RSH-CAM agree that this defect can turn positive (a donor level) or negative (an acceptor level), and that it is stable at a charge of +1 and −1. A level counts here however deep it is, and needn't dope the crystal. Further charges may be stable in DD-RSH-CAM. The one level that can be compared is (+1/−1): r²SCAN+rVV10, HSE06 and DD-RSH-CAM put it 84%, 84% and 85% of the way up their gaps, and differ by 1% of the gap. These results aren't independent: the hybrids start from r²SCAN+rVV10's structures and spins, or from each other's, and try no other charge, and r²SCAN+rVV10 takes HSE06's band edges.", "formation_energy_from_the_elements_in_mid_gap": {"about": "The guest comes from its element at 0 K, and any atom that it replaces returns to its own, so no compound limits their chemical potentials. The Fermi level is in the middle of HSE06's gap, and each method has its own lowest charge there. The elements have r²SCAN's structures and magnetic orders in each method, but for weak moments and moves worth under 0.05 eV, and any change that r²SCAN found in a larger supercell is added in each. Unless it's noted otherwise, the r²SCAN and rev-vdW-DF2 values are VASP's, shifted by our DFT code's difference from it on single points in r²SCAN. The HSE06 value comes from the same code and supercells as its levels, with no dispersion forces. The rev-vdW-DF2 value comes from single points in VASP on r²SCAN's structures and spins, at each charge within 0.5 eV of the lowest in r²SCAN. HSE06's and rev-vdW-DF2's formation energies haven't been checked against measurements.", "r²SCAN+rVV10": {"program": "VASP, shifted towards our DFT code", "charge": 1, "energy_eV": 1.31}, "HSE06": {"program": "our DFT code", "charge": 1, "energy_eV": 1.26, "by_charge_with_fermi_level_at_valence_band_top_eV": {"+1": 0.71, "−1": 2.56}}, "rev-vdW-DF2": {"program": "VASP, shifted towards our DFT code", "charge": 1, "energy_eV": 1.29}, "agreement": {"on_the_sign": "they agree", "spread_eV": 0.05, "spread_as_percent_of_the_mean_size": 4}}, "explaining_quantities": {"about": "These are for the first supercell, and the charges that came out stable, except those whose energy is only an estimate. Each functional relaxes from the last one's structure, and stops once it's predicted to gain under 8 meV more (16 in r²SCAN, after its first step), so distances may be a few hundredths of an Å off its own minimum, or still the last one's. One k-point can split bonds that should be equal, by as much as 6% for a soft centre in a narrow gap, and so a splitting of that size doesn't show a real distortion. A guest's move off its site may be false too. Orbitals are Kohn–Sham ones at the supercell's one k-point, which misses the band edges, and count from that functional's own valence-band top with no correction for the cell's charge, so they aren't transition levels. The nearest atoms needn't all be bonded.", "host_band_edges_on_r²SCAN+rVV10's_structure_with_the_mean_potentials_aligned": {"r²SCAN+rVV10": {"valence_band_top_eV": 0.0, "conduction_band_bottom_eV": 0.73}, "HSE06": {"valence_band_top_eV": -0.23, "conduction_band_bottom_eV": 0.86}}, "host_static_permittivity_in_r²SCAN_principal_values": [13.6, 13.6, 13.6], "r²SCAN+rVV10": {"moments_and_shares": "within VASP's atomic spheres", "by_charge": {"+1": {"no_atom_moved_in_this_functional": true, "nearest_atoms_Å": {"Ga": [2.73, 2.75], "Al": [2.74, 2.74], "Sb": [3.08, 3.09, 3.09, 3.09, 3.1, 3.11]}, "largest_move_of_a_host_atom_Å": 0.09, "the_cell's_moment_μB": 0, "highest_filled_orbital": {"eV": -0.2, "percent_on_the_guest": 1}, "lowest_empty_orbital": {"eV": 1.03, "percent_on_the_guest": 29}}, "-1": {"nearest_atoms_Å": {"Ga": [2.55], "Sb": [2.63, 2.78, 2.8, 2.8]}, "largest_move_of_a_host_atom_Å": 2.37, "the_cell's_moment_μB": 0, "highest_filled_orbital": {"eV": 0.01, "percent_on_the_guest": 9}, "lowest_empty_orbital": {"eV": 1.44, "percent_on_the_guest": 2}}}}, "HSE06": {"moments_and_shares": "Hirshfeld's and Voronoi's, in our DFT code", "by_charge": {"+1": {"nearest_atoms_Å": {"Ga": [2.75, 2.76], "Al": [2.75, 2.75], "Sb": [3.09, 3.09, 3.1, 3.1, 3.1, 3.11]}, "largest_move_of_a_host_atom_Å": 0.1, "the_cell's_moment_μB": 0, "highest_filled_orbital": {"eV": -0.23, "percent_on_the_guest": 1}, "lowest_empty_orbital": {"eV": 1.42, "percent_on_the_guest": 17}}, "-1": {"nearest_atoms_Å": {"Ga": [2.57], "Sb": [2.63, 2.8, 2.81, 2.82]}, "largest_move_of_a_host_atom_Å": 2.35, "the_cell's_moment_μB": 0, "highest_filled_orbital": {"eV": 0.03, "percent_on_the_guest": 6}, "lowest_empty_orbital": {"eV": 1.82, "percent_on_the_guest": 1}}}}, "DD-RSH-CAM": {"moments_and_shares": "Hirshfeld's and Voronoi's, in our DFT code", "by_charge": {"+1": {"nearest_atoms_Å": {"Ga": [2.75, 2.77], "Al": [2.75, 2.76], "Sb": [3.09, 3.09, 3.1, 3.1, 3.1, 3.11]}, "largest_move_of_a_host_atom_Å": 0.11, "the_cell's_moment_μB": 0, "highest_filled_orbital": {"eV": -0.22, "percent_on_the_guest": 1}, "lowest_empty_orbital": {"eV": 1.46, "percent_on_the_guest": 16}}, "-1": {"nearest_atoms_Å": {"Ga": [2.58], "Sb": [2.63, 2.81, 2.82, 2.83]}, "largest_move_of_a_host_atom_Å": 2.36, "the_cell's_moment_μB": 0, "highest_filled_orbital": {"eV": 0.05, "percent_on_the_guest": 6}, "lowest_empty_orbital": {"eV": 1.82, "percent_on_the_guest": 1}}}}}, "structure": {"host": {"relaxed_in": "r²SCAN+rVV10", "relaxed_by": "our DFT code", "cell": {"a": 4.338, "c": 6.129}, "sites": [["Ga", "1a", 0, 0, 0], ["Al", "1c", 0.5, 0.5, 0.5], ["Sb", "2g", 0, 0.5, 0.2487]], "starting_structure": "an ordered model of a disordered alloy, made by putting other elements into a structure from the Materials Project or the Crystallography Open Database and relaxing it with the learned potential PET-OMat"}, "defect_in_r²SCAN+rVV10": {"supercell_vectors_Å": [[-4.338, -8.677, -6.129], [4.338, -8.677, 6.129], [-8.677, 4.338, 6.129]], "the_16_nearest_atoms_from_the_guest_by_charge_Å": {"+1": [["Ga", 2.23, 0.0, -1.58], ["Al", -0.01, 2.23, 1.59], ["Al", 0.0, -2.24, 1.59], ["Ga", -2.25, 0.01, -1.58], ["Sb", -2.19, -2.17, 0.0], ["Sb", 2.17, 2.2, -0.01], ["Sb", 2.18, -2.2, 0.0], ["Sb", -0.01, 0.01, -3.09], ["Sb", 0.0, 0.0, 3.1], ["Sb", -2.2, 2.19, 0.0], ["Ga", -2.15, -4.35, -1.52], ["Al", 4.34, 2.16, 1.55], ["Al", 4.35, -2.15, 1.55], ["Al", -0.01, -2.19, -4.6], ["Ga", 2.15, -4.36, -1.54], ["Al", -0.01, 2.2, -4.6]], "-1": [["Ga", 2.05, 0.01, 1.52], ["Sb", -2.16, 0.0, -1.49], ["Sb", 2.38, 0.04, -1.43], ["Sb", 0.11, 2.23, 1.69], ["Sb", 0.11, -2.22, 1.71], ["Al", -2.11, 2.16, -2.94], ["Al", -2.11, -2.16, -2.95], ["Ga", -4.22, 0.0, 0.1], ["Al", 2.32, -2.14, -2.91], ["Ga", 0.14, -4.31, 0.15], ["Al", 2.3, 2.2, -2.91], ["Ga", 0.09, 4.35, 0.14], ["Al", -2.02, 2.18, 3.23], ["Al", -2.03, -2.17, 3.25], ["Al", 2.28, -2.2, 3.25], ["Al", 2.27, 2.22, 3.25]]}}}, "notes": {"on all the methods": ["Charges from +3 to −1 were calculated, in a supercell of 48 atoms whose images lie 11.5 Å apart. There, at one mean-value k-point, away from Γ, VASP relaxed 88 defect structures with PBEsol, and then, with r²SCAN+rVV10, the best at each charge that the defect held. A relaxation stops, often at its first step in the second functional, once it is predicted to gain under 4 meV more in the first or 8 meV in the second (16 after its first step), and that gain is counted. One that runs out of steps may have up to 50 meV left. The size correction (after Kumagai and Oba) uses a static permittivity of 13.6. Of the structures in PBEsol, 60 began from random places, at charges of +1, 0 and −1. An earlier best structure at each such charge was also relaxed further in PBEsol, towards a tolerance of 0.2 meV. Where PBEsol left other forms near the best there, the lowest few were relaxed in r²SCAN+rVV10 too. Last, two in PBEsol began from the best structure of a nearby charge. That stage, with its finds carried to nearby charges, lowered the first supercell's own state by 0.97 eV at −1.", "Only its likeliest places and some random ones were calculated, so a lower one may have been missed.", "A guest that takes a host atom's site, and leaves that atom between the others, can count as this defect too, but the search often misses such forms. The values aren't compared with those of the two as separate defects, which may cost less.", "At a charge of −1 it has in effect taken one Ga's site in the first supercell, so the atom without a site is the host's.", "Only the nearest neighbours are listed, so longer bonds may be left out.", "Every value leaves out spin–orbit coupling, which in r²SCAN+rVV10 narrows the host's gap by 0.21 eV (28%).", "The host was relaxed with its symmetry kept. On a coarser k-mesh that both codes took, VASP's gap with the supercell's PAW files differs from our DFT code's in HSE06 by +0.032 eV (+2.9%), and in DD-RSH-CAM by +0.132 eV (+11.2%). The conduction-band bottom is set by our DFT code's gap, so depths below it from VASP's cells would change by as much against VASP's own.", "DD-RSH-CAM's share of exact exchange comes from the electronic permittivity in r²SCAN, and wasn't made self-consistent. Fitted to the screening in the random-phase approximation on r²SCAN's bands, its inverse range is 1.15 Å⁻¹.", "The search can still miss a lower structure. In 91 settled defects of a random sample, twelve further random starting structures at each charge that they held lowered the least energy at some Fermi level by over 0.1 eV in 11, in r²SCAN's first supercell. The median of those falls was 0.4 eV (17% of the gap), and the largest 1.9 eV. Counting unstable charges too, 27 of 424 states fell by over 0.1 eV. This record's search had one more round than was tested there, and how often that still misses a structure wasn't measured.", "To scale any error here, 0.1 eV is 9.1% of this crystal's gap in HSE06. The tests and other runs of ours that the methods' notes cite mostly used earlier builds of the programs."], "on r²SCAN+rVV10": ["Aligned by the mean electrostatic potential, HSE06's valence-band top lies 0.23 eV below r²SCAN+rVV10's, and its conduction-band bottom 0.13 eV above r²SCAN+rVV10's, whose gap is 0.73 eV with the supercell's settings. Unless it is said below, a deep level stays put while those edges move, so its depth changes by that edge's shift.", "With r²SCAN+rVV10, VASP also relaxed the states that are stable or nearly so in a larger supercell, of 96 atoms whose images lie 15.0 Å apart, and corrected them likewise. That changed their energies by −0.01 eV at +1, −0.19 eV at 0 and +0.02 eV at −1. In that cell they and the perfect crystal were last relaxed with four k-points in place of one, which by itself changed their energies by up to 0.02 eV, except that a state with a trapped or a widely spread carrier kept one, and takes that change from a state without it. The results include those changes, while the structures are the first cell's. Any other charge takes the change of the nearest one that was repeated. Counting from the valence-band top, the first cell alone gave (+1/−1) at 0.91 eV.", "The level (+1/−1) takes more than one electron at once (negative U), and there the charge 0 lies 0.16 eV higher by a hydrogen-like estimate.", "At a charge of +1, it has 2 Ga at 2.74 Å, 2 Al at 2.74 Å and 6 Sb at 3.09 Å. At a charge of −1, it has 1 Ga at 2.55 Å and 4 Sb at 2.63 to 2.80 Å, and one Ga atom has moved 2.4 Å away from it.", "Where Ag has a partly filled d or f shell, its levels are less sure, since r²SCAN misplaces such a shell.", "The chemical potentials rest on energies at 0 K in r²SCAN+rVV10, by our DFT code, of the elements, the host and any competing phases, each relaxed within its symmetry and searched for lower magnetic states in small cells. Those phases were picked from lists of known and predicted crystals by earlier calculations and learned potentials' estimates, so one may have been missed. Unmeasured cells that seem to be only the host with a little of the guest weren't counted."], "on HSE06": ["Our DFT code then relaxed the perfect cell and three of the defect's structures in HSE06, on the same lattice but without dispersion forces. The perfect cell's atoms moved by up to 0.01 Å, which gained 0.00 eV, and the defect's structures were given the same moves beforehand. The valence-band top and the gap of 1.09 eV are HSE06's by our DFT code for the crystal's own cell, whose atoms were relaxed likewise, but on a k-mesh and with its symmetry kept. That hardly changed the gap.", "At each structure's end our DFT code searched for a lower electronic state, with the net spin free. The atoms were held in that search, so it can miss a state that is lower only once they have moved. For the states that count it found none more than 0.03 eV lower.", "With r²SCAN+rVV10, VASP also relaxed the states that are stable or nearly so in a larger supercell, of 96 atoms whose images lie 15.0 Å apart, and corrected them likewise. That changed their energies by −0.01 eV at +1, −0.19 eV at 0 and +0.02 eV at −1. In that cell they and the perfect crystal were last relaxed with four k-points in place of one, which by itself changed their energies by up to 0.02 eV, except that a state with a trapped or a widely spread carrier kept one, and takes that change from a state without it. HSE06 wasn't run in that cell, and its energies at those charges are given the same changes. Any other charge takes the change of the nearest one that was repeated.", "As the Fermi level rises through the gap, the defect's charge goes from +1 to −1. (+1/−1) lies 0.92 eV above the valence-band top and 0.17 eV below the conduction-band bottom. It takes more than one electron at once (negative U), and there the charge 0 lies 0.10 eV higher.", "Counting from the valence-band top, the study from r²SCAN+rVV10's energies, in the same gap, has (+1/−1) at 0.92 eV.", "At a charge of +1, it has 2 Ga at 2.75 Å, 2 Al at 2.75 Å and 6 Sb at 3.10 Å. At a charge of −1, it has 1 Ga at 2.57 Å and 4 Sb at 2.63 to 2.82 Å, and one Ga atom has moved 2.4 Å away from it.", "The defect's own relaxation in HSE06 gained 0.01 eV at +1, 0.00 eV at 0 and 0.01 eV at −1.", "The following capture's numbers are only for information, and aren't settled, since one of its two states isn't counted as stable. At a charge of −1 the defect can capture a hole from the valence-band top, which frees 0.82 eV. The atoms then rearrange, by 32.6 amu^½ Å in mass-weighted distance, and give 0.40 eV to phonons, so the emission peaks at 0.42 eV. An atom moves by 1.5 Å or more, even to the nearest copy of the final structure. Any error in HSE06's gap passes into these energies. So this capture's relaxation probably includes a step from one well to another, which one pair of parabolas doesn't describe, and no phonon energy, Huang–Rhys factor, barrier or width is given. This capture is at the level (0/−1), 0.82 eV above the valence-band top and 0.27 eV below the conduction-band bottom. That isn't among the levels above, since the state at a charge of 0 misses being stable by 0.10 eV where it comes nearest. In that state, with one unpaired electron, it has 2 Al at 2.71 Å, 2 Ga at 2.73 Å and 6 Sb at 3.08 to 3.11 Å. The guest has a host atom's site at a charge of −1 but not at 0, so the zero-phonon line and any relaxation energy include that rearrangement, which a capture may not bring about.", "Where Ag has a partly filled d or f shell, its levels are less sure, since its starting structures and spins come from semilocal functionals, and a hybrid too can misplace such a shell."], "on DD-RSH-CAM": ["Our DFT code then relaxed the perfect cell and three of the defect's structures in DD-RSH-CAM, on the same lattice but without dispersion forces. The perfect cell's atoms moved by up to 0.02 Å, which gained 0.02 eV, and the defect's structures were given the same moves beforehand. The valence-band top and the gap of 1.16 eV are DD-RSH-CAM's by our DFT code for the crystal's own cell, whose atoms were relaxed likewise, but on a k-mesh and with its symmetry kept. That narrowed the gap by 0.01 eV. DD-RSH-CAM's share of exact exchange falls from 100% at short range to 8% at long range, which is the inverse of the crystal's electronic permittivity, and is half way between at 0.4 Å.", "At each structure's end our DFT code searched for a lower electronic state, with the net spin free. The atoms were held in that search, so it can miss a state that is lower only once they have moved. For the states that count it found none more than 0.03 eV lower.", "With r²SCAN+rVV10, VASP also relaxed the states that are stable or nearly so in a larger supercell, of 96 atoms whose images lie 15.0 Å apart, and corrected them likewise. That changed their energies by −0.01 eV at +1, −0.19 eV at 0 and +0.02 eV at −1. In that cell they and the perfect crystal were last relaxed with four k-points in place of one, which by itself changed their energies by up to 0.02 eV, except that a state with a trapped or a widely spread carrier kept one, and takes that change from a state without it. DD-RSH-CAM wasn't run in that cell, and its energies at those charges are given the same changes. Any other charge takes the change of the nearest one that was repeated.", "As the Fermi level rises through the gap, the defect's charge goes from +1 to −1. (+1/−1) lies 0.99 eV above the valence-band top and 0.17 eV below the conduction-band bottom. It takes more than one electron at once, but there the charge 0 lies 0.03 eV higher, so near that a negative U isn't shown.", "Counting from the valence-band top, the study from r²SCAN+rVV10's energies, in HSE06's gap of 1.1 eV, has (+1/−1) at 0.92 eV. That puts (+1/−1) 0.17 eV below HSE06's conduction-band bottom.", "At a charge of +1, it has 2 Ga at 2.76 Å, 2 Al at 2.76 Å and 6 Sb at 3.10 Å. At a charge of −1, it has 1 Ga at 2.58 Å and 4 Sb at 2.63 to 2.83 Å, and one Ga atom has moved 2.4 Å away from it.", "The defect's own relaxation in DD-RSH-CAM gained 0.01 eV at +1, 0.01 eV at 0 and 0.02 eV at −1.", "The following capture's numbers are only for information, and aren't settled, since one of its two states isn't counted as stable. At a charge of −1 the defect can capture a hole from the valence-band top, which frees 0.95 eV. The atoms then rearrange, by 32.6 amu^½ Å in mass-weighted distance, and give 0.48 eV to phonons, so the emission peaks at 0.47 eV. An atom moves by 1.5 Å or more, even to the nearest copy of the final structure. Any error in DD-RSH-CAM's gap passes into these energies. So this capture's relaxation probably includes a step from one well to another, which one pair of parabolas doesn't describe, and no phonon energy, Huang–Rhys factor, barrier or width is given. This capture is at the level (0/−1), 0.95 eV above the valence-band top and 0.21 eV below the conduction-band bottom. That isn't among the levels above, since the state at a charge of 0 misses being stable by 0.03 eV where it comes nearest. In that state, with one unpaired electron, it has 2 Al at 2.72 Å, 2 Ga at 2.75 Å and 6 Sb at 3.08 to 3.11 Å. The guest has a host atom's site at a charge of −1 but not at 0, so the zero-phonon line and any relaxation energy include that rearrangement, which a capture may not bring about.", "Where Ag has a partly filled d or f shell, its levels are less sure, since its starting structures and spins come from semilocal functionals, and a hybrid too can misplace such a shell."]}, "run_times": ["HSE06 single point, with a search for lower states, in our DFT code, 2 runs (48 to 49 atoms): 322 to 363 s each on 8 vCPUs (AMD EPYC, Intel Xeon).", "HSE06 relaxation, with a search for lower states, in our DFT code, 5 runs (48 to 49 atoms): 96 to 293 s each on 8 vCPUs (AMD EPYC).", "HSE06 band edges of the host in our DFT code, 2 runs (4 atoms): 9 to 13 s each on 16 vCPUs (AMD EPYC, Intel Xeon).", "HSE06 relaxation of the host's own cell in our DFT code (4 atoms): 20 s on 8 vCPUs (Intel Xeon).", "DD-RSH-CAM single point, with a search for lower states, in our DFT code, 2 runs (48 to 49 atoms): 326 to 799 s each on 8 vCPUs (Intel Xeon).", "DD-RSH-CAM relaxation, with a search for lower states, in our DFT code, 5 runs (48 to 49 atoms): 146 to 603 s each on 8 vCPUs (AMD EPYC).", "DD-RSH-CAM band edges of the host in our DFT code, 2 runs (4 atoms): 12 s each on 16 vCPUs (AMD EPYC).", "DD-RSH-CAM relaxation of the host's own cell in our DFT code (4 atoms): 11 s on 8 vCPUs (AMD EPYC).", "HSE06 single point of a reference in our DFT code (1 atoms): 9 s on 8 vCPUs (AMD EPYC).", "r²SCAN+rVV10 single point, with a search for lower states, in our DFT code, 3 runs (48 to 49 atoms): 39 to 52 s each on 8 vCPUs (AMD EPYC).", "r²SCAN+rVV10 single point of a reference in our DFT code (1 atoms): 4 s on 8 vCPUs (AMD EPYC)."]}